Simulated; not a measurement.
{"formula": "La4In2O", "space_group": "I4/mmm", "property": "orbital make-up of the electronic states", "method": {"name": "r²SCAN, with Löwdin's projections of the states", "program": "our DFT code", "known_error": "In our tests on 61 crystals, our DFT code and VASP agreed within 0.05 eV on a centre and 1 point on a share nine times in ten, but another choice of orbitals often changes a share by 10 to 60% of itself, and typically moves a centre by 0.1 eV, or by 0.3 for an early metal's d and 0.7 for a metal's p."}, "notes": ["Our DFT code projects the states on free atoms' orbitals, made orthogonal by Löwdin's method, and our own script averages over energy, so counts and shares are approximate.", "A shell's centre is the mean energy of the middle 80% of its filled states, over all its element's atoms, and its marks are the means around their 10% and 90% points. Its count includes its share of the bonds, so a formally empty shell has one too.", "What a shell has below the lowest energy that is counted, as in the 2s bands of N, O and F, is left out, so its count can be short.", "Energies are from the Fermi level, and states are counted down to −12 eV, or −17 for In 5s. A shell may have gaps between its marks, so its centre is a mean and needn't be a level. Weight in a distant band can pull a mark far out, and the centre too.", "Densities of states are of both spins, and are converged to about 5%, except beside narrow peaks and in dips. Those at the Fermi level are averaged over about 0.1 eV, so beside a steep edge they take in its tail.", "The rest of the states lies in shells that aren't named, such as most elements' outer s, or in no orbital, as between the atoms. Most metals' empty p shells aren't projected on, so their neighbours' counts and shares take in part of that weight.", "The d shell of La is wide enough to take in part of the neighbours' states, so its weight in the filled states and at the Fermi level can be too high.", "The f shell of La is empty in the free atom, so its count is mixed in from other states, and its weight in the filled states and at the Fermi level depends much on the projection.", "These states are calculated without spin–orbit coupling, which would split In 5p."], "structure": {"cell": {"a": 4.925, "c": 17.488}, "sites": [["La", "4c", 0, 0.5, 0], ["La", "4e", 0, 0, 0.1757], ["In", "4e", 0, 0, 0.3627], ["O", "2a", 0, 0, 0]], "relaxed_in": "r²SCAN", "starting_structure": "a calculated one from the Alexandria database"}, "values": {"filled_shells": {"La 5d": {"electrons_per_atom": 1.8, "centre_eV": -1.77, "lower_mark_eV": -5.4, "upper_mark_eV": -0.4}, "La 4f": {"electrons_per_atom": 0.1, "centre_eV": -1.87, "lower_mark_eV": -5.2, "upper_mark_eV": -0.2}, "In 5s": {"electrons_per_atom": 1.2, "centre_eV": -5.17, "lower_mark_eV": -5.7, "upper_mark_eV": -4.4}, "In 5p": {"electrons_per_atom": 2.4, "centre_eV": -1.06, "lower_mark_eV": -2.0, "upper_mark_eV": -0.4}, "O 2p": {"electrons_per_atom": 4.7, "centre_eV": -5.17, "lower_mark_eV": -5.9, "upper_mark_eV": -4.2}}, "states_at_the_fermi_level_per_eV_per_atom": 0.4, "mean_states_per_eV_per_atom_in_ranges_from_the_fermi_level": {"−1.5 to 0 eV": 0.86, "−0.3 to 0 eV": 0.4, "0 to 0.3 eV": 1.05, "0 to 1.5 eV": 1.56}, "shares_at_the_fermi_level_percent": {"La 5d": 66, "In 5p": 19, "La 4f": 9, "In 5s": 1, "the rest": 5}, "states_at_the_fermi_level_per_eV_per_atom_of_its_element": {"La 5d": 0.45, "La 4f": 0.062, "In 5s": 0.012, "In 5p": 0.26, "O 2p": 0.012}}, "ground_state": {"method": "r²SCAN", "program": "our DFT code", "energy_above_hull_meV_per_atom": 82, "magnetic_order": "none"}, "notes_on_the_results": {"notes": ["Within 1.5 eV of the Fermi level the density of states, per eV and atom and averaged over about 0.1 eV, is highest (7.10) at the upper end of that range. Within 1.5 eV of the Fermi level it is lowest (0.37) at −0.05 eV."]}, "run_times": {"this_property": ["Our DFT code, r²SCAN single point with density of states (7 atoms, 8×8×8 k-mesh, 14×14×14 k-mesh for the density of states): 19 s on 16 vCPUs (AMD EPYC)."]}}